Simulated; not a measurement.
{"film": "amorphous Ga–Zn oxide (Ga:Zn = 5:1)", "defect": "one added H", "method": "Plane-wave PAW DFT in VASP 6.6.1, with the potentials In_d, Ga_d_GW, Zn, O and H, at 450 eV, in a periodic amorphous cell of about 72 metal atoms, made self-consistent at the one k-point (¼, ¼, ¼). Each run begins with a rough one in PBEsol, which in a charged cell gives a BRMIX warning, as it starts from neutral atoms. Every run is a single point at a structure that r²SCAN relaxed in our DFT code, in a cell that a learned potential had quenched. A defect's structure is a minimum from a search about one site. It needn't be the lowest there, nor its charge the stable one. The cell has one defect for about 100 O, and a uniform background cancels any charge. Its O are matched to the perfect film's by the least movement, which also names any vacant site, and a distance from the defect is from the nearest of that site and its H. r²SCAN and LAK are meta-GGAs, and HSE06 is a screened hybrid. A shift is a core electron's binding energy, as XPS sees it, less its element's mean in the perfect cell. An initial-state shift has no hole, and is that of the depth of r²SCAN's 1s level, for the metals too. A shift with the hole comes from the cost in total energy of taking an electron from one atom's O 1s, In 3d, Ga 2p or Zn 2p shell and out of the cell, while the valence electrons relax, without spin, and the atoms and the other core electrons are held. That cost less the 1s level's depth is set against its mean over eight O, or two atoms of that metal, drawn at random from the perfect cell, and the difference is added to the initial-state shift. A defect's cell is aligned with the perfect one on the levels of the half of the atoms that lie furthest from the defect. The atoms described are any hydroxyl's O, the nearest metal to any H on metal and, where electrons are trapped, the nearby metal or pair of metals whose spheres gain most s electrons in r²SCAN. Beside an H, those must also match the metals that hold the electrons in our DFT code. If that leaves no O or no metal, the most changed one is added, which is that within 4 Å whose 1s level the defect moves most, up or down. In, Ga and Zn count as bonded to O within 2.65, 2.35 and 2.5 Å, and to H within 2.45, 2.2 and 2.25, and H to O within 1.3.", "film's_making": "The film is modelled by 8 cubic, periodic and stoichiometric cells of 174 atoms, with no surface and no hydrogen of their own. A learned potential cooled each from a melt, at 10 K/ps from 1,900 to 700 K, at no pressure. r²SCAN relaxed the cells to zero pressure, though a cube keeps a shear stress of about 1 GPa, and aged them: it put a vacancy (neutral, and +2) or a proton at each O, or a hydride beside each metal atom, relaxed, undid that and relaxed again, and kept any form that was over 0.04 eV lower with no O–O or metal–metal bond. A wider search can still find lower ones. A sputtered or ALD film isn't made so, and its structure may differ.", "known_errors": "An initial-state shift can have the wrong sign beside a defect: in our first 450 or so defects, r²SCAN's hole added 0.4 to 1.0 eV at a hydroxyl, and took 0.3 to 1.0 eV from a metal with trapped electrons, 0.2 ± 0.1 from a hydride's metal and 0.1 ± 0.2 from an O beside a vacancy. Beside a charged defect that was alone, with no free carriers, the shifts would be roughly 0.2 eV higher for each positive charge and lower for each negative one, which can be 100% of them, and that isn't added. The few drawn atoms leave the zero of the shifts with a hole unsure by about 0.04 eV, or 8% of a shift of 0.5 eV. In five defects' cells, a cutoff of 600 eV or four k-points moved r²SCAN's shifts by at most 0.01 eV, or 2% of their mean size. Between gases, such shifts were within about 5% of those of PySCF with all electrons, though each metal had only two or three gases. No larger cell was tried, and no second code has repeated a film.", "lab_check": "Against hydroxyls' measured O 1s shifts in eight crystalline hydroxides and oxyhydroxides, r²SCAN's were 14% (0.16 eV) off on average, mostly too small, which passes our bar of 25%. LAK's and HSE06's were 12% off. In amorphous InGaZnO₄, ZnGa₂O₄ and ZnAl₂O₄, seven separations of O 1s from a metal's line, less the same in that metal's own oxide, were 92% (0.23 eV) off in r²SCAN, which misses that bar, though the sources themselves scatter by 0.1 to 0.3 eV. The shifts of metal–metal bonds in GaSe and InSe had the right sign and were 33% too small, but are too few for a test. No shift at a vacancy or a hydride was checked.", "series": "XPS shifts: added H atoms in amorphous Ga–Zn oxide (Ga:Zn = 5:1)", "cell": {"name": "cell 5, site 133", "atoms_with_no_defect": "Ga60 Zn12 O102", "side_Å": 12.83, "film's_density_g/cm³": 5.2}, "charge": "−1", "hydrogen_is": "H on metal", "atoms_within_4_Å_of_the_defect_or_described_below,_by_their_numbers_in_this_cell,_xyz_in_Å": "H 174: 0.00 0.00 0.00; Ga 13: 0.20 0.07 -1.53; Ga 56: -1.51 -0.09 1.93; O 133: -0.90 -1.77 1.62; O 90: 2.23 1.05 0.75; O 91: -0.71 1.62 1.91; O 86: -1.54 0.39 -2.09; O 96: 1.64 -2.18 0.69; Ga 4: -0.22 -2.81 0.16; Ga 17: 1.15 1.32 2.25; Ga 11: -2.58 -0.73 -1.00; O 151: 1.65 1.10 -2.13; O 173: 0.90 -1.44 -2.38; O 97: -1.68 -2.30 -0.95; O 111: -2.95 0.13 0.63; O 160: 0.71 -0.24 3.15; Ga 35: 2.38 2.17 -0.79; Ga 43: 1.68 -1.60 2.45; Ga 12: 2.46 -0.43 -3.03; O 119: 1.07 3.71 -0.71", "about_this_form": ["This form came from a search for H on metal, which usually isn't the lowest at this charge: in r²SCAN a hydroxyl beside a metal–metal bond is often lower.", "The film doesn't go back once this defect is undone, so its changes include a lasting rearrangement."], "atoms": [{"line": "O 1s of atom 173", "is": "the most changed O within 4 Å", "neighbours_(and_how_many_O_each_metal_has)": "Ga at 1.86 Å (3 O), Ga at 1.91 Å (5 O), Ga at 1.96 Å (5 O)", "from_the_defect_Å": 2.92, "in_the_perfect_film": "Ga at 1.84 Å (4 O), Ga at 1.91 Å (5 O), Ga at 1.98 Å (5 O)", "moved_from_there_Å": 0.44, "initial-state_shift_in_r²SCAN_eV": -0.53, "of_which_the_change_from_the_perfect_film_eV": -0.43, "shift_with_the_hole_eV": {"r²SCAN": -0.58, "LAK": -0.56, "HSE06": -0.6}}, {"line": "Ga 2p of atom 13", "is": "the nearest metal to an H on metal", "neighbours": "O at 1.85, 1.86 and 1.88 Å; H at 1.55 Å; nearest metal Ga at 2.75 Å", "from_the_defect_Å": 1.55, "in_the_perfect_film": "O at 1.84, 1.84, 1.84 and 1.84 Å; nearest metal Ga at 2.73 Å", "moved_from_there_Å": 1.19, "initial-state_shift_in_r²SCAN_eV": -0.2, "of_which_the_change_from_the_perfect_film_eV": -0.19, "shift_with_the_hole_eV": {"r²SCAN": -0.31, "LAK": -0.35, "HSE06": -0.35}}], "other_atoms_within_4_Å": {"columns": "the atom (and its neighbours), its distance from the defect in Å, its initial-state shift in r²SCAN, and the change in that from the perfect film, in eV", "rows": ["Ga 56 (4 O) 2.45 0.33 -0.06", "O 133 (Ga2Zn) 2.56 -0.55 -0.10", "O 90 (Ga3) 2.57 -0.01 -0.21", "O 91 (Ga3) 2.60 0.46 -0.15", "O 86 (Ga3) 2.62 -0.12 -0.11", "O 96 (Ga3) 2.81 0.36 0.05", "Ga 4 (5 O) 2.82 -0.16 -0.15", "Ga 17 (4 O) 2.85 -0.30 0.00", "Ga 11 (4 O) 2.86 0.15 -0.11", "O 151 (Ga3) 2.91 0.07 -0.06", "O 97 (Ga2Zn) 3.00 -0.36 -0.13", "O 111 (Ga3) 3.02 0.63 -0.06", "O 160 (Ga2Zn) 3.24 0.07 0.07", "Ga 35 (5 O) 3.32 -0.08 -0.17", "Ga 43 (4 O) 3.37 0.09 0.06", "Ga 12 (5 O) 3.92 -0.40 -0.36", "O 119 (Ga3) 3.93 -0.04 -0.19"]}, "initial-state_shifts_in_r²SCAN_of_the_cell's_102_O": {"mean_change_from_the_perfect_film_of_the_11_within_4_Å_eV": -0.12, "greatest_eV": {"here": 0.63, "at_the_same_sites_in_the_perfect_film": 0.77}, "number_over_+0.8_eV": {"here": 0, "at_the_same_sites_in_the_perfect_film": 0}}, "rough_addition_to_the_shifts_beside_the_defect_if_it_were_alone,_with_no_background_or_free_carriers,_as_a_point_charge_in_the_film's_calculated_static_permittivity_eV": -0.24, "mean_seconds_for_one_hole_on_16_vCPUs,_with_the_last_two_starting_from_r²SCAN's_orbitals": {"the start in PBEsol": 256, "r²SCAN": 270, "LAK": 274, "HSE06": 2732}, "run_times": ["r²SCAN ground state, with core levels and field gradients, in VASP, 2 runs (174 to 175 atoms): 496 to 771 s each on 16 vCPUs (AMD EPYC, Intel Xeon).", "single points with a core hole in r²SCAN, then LAK, then HSE06, in VASP, 2 runs (175 atoms): 3,182 to 3,887 s each on 16 vCPUs (Intel Xeon).", "LAK ground state, with core levels and field gradients, in VASP (175 atoms): 648 s on 16 vCPUs (AMD EPYC).", "HSE06 ground state, with core levels and field gradients, in VASP (175 atoms): 3,643 s on 16 vCPUs (AMD EPYC)."]}